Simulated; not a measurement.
{"formula": "Sr2SnO4", "space_group": "P4_2/ncm", "property": "Bader charges", "method": {"name": "r²SCAN, with Bader's analysis of the density", "program": "our DFT code", "known_error": "In our tests on over 100 crystals, our DFT code's and VASP's mean charges of an element differed by 0.01 e in the median, and by about 0.3 e at most, in perchlorates, where our DFT code's match a calculation with all the electrons."}, "notes": ["A Bader charge is not an oxidation state: in a salt it's usually smaller, and in an alloy it also counts how the atoms share the space.", "Our own script averages the atoms' charges, and gives any maximum of the density on a bond between two like atoms of a non-metal or metalloid to those atoms.", "The values leave out spin–orbit coupling.", "The remaining notes are on the crystal's structure and ground state.", "The gap in r²SCAN is typically 20 to 30% too narrow, by our tests."], "values": {"mean_charges_e": {"Sr": 1.6, "Sn": 2.55, "O": -1.44}, "mean_basin_volumes_Å3": {"Sr": 17.1, "Sn": 9.4, "O": 15.1}}, "structure": {"origin_choice": 2, "cell": {"a": 5.773, "c": 12.502}, "sites": [["Sr", "8i", 0.0116, 0.0116, 0.1468], ["Sn", "4c", 0, 0, 0.5], ["O", "4a", 0.75, 0.25, 0], ["O", "4e", 0.25, 0.25, 0.4753], ["O", "8i", 0.0364, 0.0364, 0.6628]], "relaxed_in": "r²SCAN", "starting_structure": "a calculated one from the Materials Project"}, "ground_state": {"method": "r²SCAN", "program": "our DFT code", "energy_above_hull_meV_per_atom": 0, "magnetic_order": "none"}, "notes_on_the_results": {"notes": ["The remaining notes are on the crystal's structure and ground state.", "The crystal's relaxation began in space group Pccn with 28 atoms in the primitive cell, and ended within 0.03 Å of the higher symmetry of space group P4_2/ncm."]}, "run_times": {"this_property": ["Our DFT code, r²SCAN single point with Bader charges (28 atoms, 100 k-points): 16 s on 16 vCPUs (Intel Xeon)."]}}